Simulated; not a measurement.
{"formula": "CsTl(SeO4)2", "space_group": "R-3", "property": "effective masses", "method": {"name": "r²SCAN without spin–orbit coupling or phonons, as the bare bands' conductivity masses, averaged over each edge's carriers at 300 K", "program": "The DFT code and BoltzTraP2 26.3.1", "known_error": "We have no test on bands as narrow as its holes', whose masses depend strongly on the functional, and whose real carriers often hop as small polarons, while in our tests the electrons' masses of 12 semiconductors were 8% off HSE06's."}, "notes": ["A carrier's mass is the harmonic mean over directions.", "The distance to the next band is the least at one k-point, among the states within 0.1 eV of the edge.", "Coordinates of k are in the reciprocal axes of the conventional cell.", "The remaining notes are on the crystal's structure and ground state.", "The gap in r²SCAN is typically 20 to 30% too narrow, by our tests."], "values": {"electron_mass_mₑ": 0.75, "electron_masses_by_direction_mₑ": {"in the ab plane": 0.62, "along c": 1.3}, "electron_density_of_states_mass_mₑ": 0.74, "effective_density_of_conduction_states_at_300_K_per_cm3": 1.6e+19, "conduction_bottom_at": "Γ", "distance_to_the_next_conduction_band_eV": 2.39, "hole_mass_mₑ": 5.4, "hole_masses_by_direction_mₑ": {"in the ab plane": 5.9, "along c": 4.8}, "hole_density_of_states_mass_mₑ": 8.2, "effective_density_of_valence_states_at_300_K_per_cm3": 5.9e+20, "valence_top_at": "zone-boundary point k = (0, 0, 1.5)", "distance_to_the_next_valence_band_eV": 0.0}, "structure": {"cell": {"a": 5.179, "c": 27.374}, "sites": [["Cs", "3a", 0, 0, 0], ["Tl", "3b", 0, 0, 0.5], ["Se", "6c", 0, 0, 0.2357], ["O", "6c", 0, 0, 0.2949], ["O", "18f", 0.0016, 0.3037, 0.2157]], "relaxed_in": "r²SCAN", "starting_structure": "a calculated one from the Alexandria database"}, "ground_state": {"method": "r²SCAN", "program": "dft", "energy_above_hull_meV_per_atom": 0, "magnetic_order": "none"}, "notes_on_the_results": {"notes": ["Two bands meet at the valence top, to within 5 meV."]}, "run_times": {"this_property": ["r²SCAN single point with band energies (12 atoms, 49 k-points, bands at 46 k-points): 9 s on 4 vCPUs (Intel Xeon).", "r²SCAN single point with band energies, 4 runs (12 atoms, 49 k-points): from 6 s (bands at 110 k-points) to 16 s (bands at 288 k-points) on 16 vCPUs (AMD EPYC), summing to 43 s.", "BoltzTraP2, band interpolation and Boltzmann transport (12 atoms, 7 bands, 412 irreducible k-points): 7 s on 4 vCPUs (Intel Xeon).", "Together these used 13 vCPU-minutes."]}}